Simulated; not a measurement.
{"formula": "Ag8In", "space_group": "I4/mmm", "property": "optical response and colour of a metal", "method": {"name": "r²SCAN", "program": "dft", "known_error": "In our tests on 21 metals, its reflectance near 633 nm missed the measured one by 4 percentage points in the median, but by 19 to 28 in copper, TiN and AuAl₂, and in an earlier test by 38 in VN."}, "notes": ["The spectrum is that of independent particles, without local fields or spin–orbit coupling. The free electrons' damping isn't calculated, but taken as 0.1 eV. The transitions between bands are smeared by 0.1 eV, and their lifetimes, which would smooth peaks and dips, are left out.", "A reflectance is a flat surface's at normal incidence, and the colour is that of its mirror reflection in daylight. They and ε are means over polarisations. The film is free-standing and has that mean ε, and the sunlight is AM1.5G. The sphere is far smaller than the wavelength, and a value for a range is a mean over photon energy.", "r²SCAN puts the filled d bands of Ag too high, so any transitions from them begin too low, in a true metal by some tenths of an eV.", "The lowest plasmon is taken as the first energy at which ε₁ rises through zero with an ε₂ under 2, or under 5 if that zero is sharp."], "structure": {"cell": {"a": 8.74, "c": 4.187}, "sites": [["Ag", "8h", 0.3315, 0.3315, 0], ["Ag", "8i", 0.3354, 0, 0], ["In", "2a", 0, 0, 0]], "relaxed_in": "r²SCAN", "starting_structure": "a calculated one from the Alexandria database"}, "values": {"unscreened_plasma_energy_of_free_electrons_eV": 7.8, "least_unscreened_plasma_energy_over_polarisations_eV": 7.68, "polarisation_of_plasmon_and_onset": "none, as they are those of the mean ε", "lowest_plasmon_eV": null, "interband_onset_eV": null, "reflectance_percent": {"450 nm": 68, "550 nm": 90, "633 nm": 93, "650 nm": 94}, "permittivity_at_633_nm": {"ε1": -18, "ε2": 2.9}, "interband_ε2": {"0.5 eV": 85, "0.75 eV": 42, "1 eV": 17, "1.25 eV": 7.6, "1.5 eV": 4.2, "2 eV": 2.1, "3 eV": 3.6, "5 eV": 3.6}, "plasmonic_quality_−ε1/ε2_at_633_nm": 6.2, "colour_CIELAB": {"L*": 95, "a*": -3, "b*": 14, "C*": 15}, "sunlight_absorbed_by_an_opaque_piece_percent": 12, "daylight_through_a_10_nm_film_percent": 52, "width_of_hyperbolic_range_eV": 0.0, "absorption_of_a_small_sphere_in_water_um2_per_um3": {"400 to 700 nm": 34, "700 to 1350 nm": 0.73}, "mean_interband_ε2_from_800_to_2500_nm": 27}, "ground_state": {"method": "r²SCAN", "program": "dft", "energy_above_hull_meV_per_atom": 7, "magnetic_order": "none"}, "notes_on_the_results": {"notes": ["The free electrons' plasma energy is 7.80 eV (7.7 across c and 8.0 along c). The mean ε₁ first rises through zero at 6.96 eV, but with an ε₂ of 2.1 that is too damped to count as a plasmon. With such a loss a zero counts only if its width is under a fifth of its energy, and this one's width is 5.51 eV. The mean ε has no plasmon up to 23 eV.", "Up to 8 eV, the mean ε₂ of the transitions between bands has a local peak of 4.8 at 4.0 eV. It is already over 1 at 0.3 eV, the lowest energy that is looked at, so no onset is given.", "At 633 nm, depending on the polarisation, it reflects 92% across c and 95% along c, a contrast of 2 points by the unrounded values.", "The absorption of a small sphere of it in water has no strong, clear peak between 0.5 and 5 eV, but rises to 110 μm² per μm³ by 5 eV. The sphere's plasmon needs ε₁ near −3.5 and a small ε₂."]}, "run_times": {"this_property": ["r²SCAN single point with independent-particle optics (9 atoms, 375 k-points, 134 bands, k·p interpolation between the k-points): 68 s on 4 vCPUs (AMD EPYC)."]}}